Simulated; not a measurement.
{"formula": "TiSbS4", "space_group": "C2/m", "property": "plasma frequency and Fermi velocity", "method": {"name": "r²SCAN+rVV10", "program": "The DFT code and BoltzTraP2 26.3.1", "known_error": "In our tests on 28 metals, its plasma frequencies missed the measured ones by 13% in the median and were mostly too high, most of all in the magnets Fe and FeSn, at 1.7 and 2.6 times the measured."}, "notes": ["BoltzTraP2 interpolated the bands from 1226 irreducible k-points. The sums over the Fermi surface are at 300 K, without spin–orbit coupling. The plasma frequency is Drude's, unscreened. All electrons are taken to have one mean free path λ, which isn't calculated. Correlations that make electrons heavier are left out."], "structure": {"cell": {"a": 13.272, "b": 3.556, "c": 6.297, "beta": 118.79}, "sites": [["Ti", "2a", 0, 0, 0], ["Sb", "2d", 0, 0.5, 0.5], ["S", "4i", 0.1244, 0, 0.4383], ["S", "4i", 0.381, 0, 0.0369]], "relaxed_in": "r²SCAN+rVV10", "starting_structure": "a calculated one from the Alexandria database"}, "values": {"plasma_frequency_eV": 2.86, "rms_fermi_velocity_1e5_m_per_s": 4.48, "resistivity_times_mean_free_path_1e-16_ohm_m2": 30.3, "lowest_plasma_frequency_eV": 0.96, "highest_plasma_frequency_eV": 4.07, "resistivity_times_mean_free_path_along_best_axis_1e-16_ohm_m2": 17.5, "resistivity_times_mean_free_path_along_worst_axis_1e-16_ohm_m2": 130}, "ground_state": {"method": "r²SCAN+rVV10", "program": "dft", "energy_above_hull_meV_per_atom": 54, "magnetic_order": "none"}, "notes_on_the_results": {"notes": ["The plasma frequency is 4.07 eV at 2° from c, 2.65 along b and 0.96 at 2° from the normal to the bc plane, with a root mean square of 2.86. On their own k-mesh, these sums have 0.34 states per eV and atom at the Fermi level.", "The resistivity times λ is 17.5 × 10⁻¹⁶ Ω m² at 2° from c, 29.3 along b and 130 at 2° from the normal to the bc plane, with a harmonic mean of 30.3."]}, "run_times": {"this_property": ["r²SCAN+rVV10 single point with band energies, 5 runs (6 atoms, 384 k-points): from 10 s (bands at 176 k-points) to 19 s (bands at 1,226 k-points) on 16 vCPUs (AMD EPYC), summing to 64 s.", "BoltzTraP2, band interpolation and Boltzmann transport, 3 runs (6 atoms, 1 band): from 3 s (176 irreducible k-points) to 6 s (1,226 irreducible k-points) on 4 vCPUs (Intel Xeon), summing to 13 s.", "Together these used 18 vCPU-minutes."]}}